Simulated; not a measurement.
{"material": "amorphous Hf₀.₈Al₀.₂O₁.₉ on GaSb", "family": "amorphous insulators on silicon, germanium and other cubic channels", "design": {"channel": "GaSb", "host": "Hf", "guest": "Al", "share": 0.2, "nitrogen": 0}, "what": "one periodic stack of amorphous Hf₀.₈Al₀.₂O₁.₉ and GaSb(001), with two interfaces", "formula": "Al10Ga48Hf40O107Sb40", "method": "A stack is periodic, with two abrupt interfaces on GaSb(001), and has no native oxide, interlayer, hydrogen or fixed charge. Both of the channel's faces end in Ga. The insulator has just enough extra anions to take the electrons of the faces' cut bonds. The insulator was melted and quenched between the faces by the learned potential PET-MAD, with every mass set to 25 u, under restraints that keep the channel whole, its back bonds free of anions, the anions apart and the film unpolarised. Then r²SCAN relaxed it for up to about eight steps at one k-point, with the channel's inner planes held, and lined up the two sides by the potentials at their atoms. The insulator's edges are medians over 6 cells of the glass alone, which PET-MAD quenched and r²SCAN relaxed. They are from PBE0 with 1/ε∞ of exact exchange, in one snapshot of PET-MAD's zero-point and 300 K vibrations. The channel's edges are HSE06's at r²SCAN's lattice, with the valence edge raised as spin–orbit coupling raises r²SCAN's. The code is our DFT code, but for the channel's lattice and spin–orbit shift and the glass's ε∞, which are VASP's.", "check_against_measurements": {"summary": "This method failed its check, against internal photoemission from one group on 12 channels and photoemission from seven groups on silicon. Between channels, a change in the insulator's conduction edge over the channel's valence edge was 0.68 eV off (root mean square), where 0.5 was allowed and predicting no change gives 0.70. A change of insulator was 0.69 eV off for electrons, against 0.64, and 0.87 for holes, against 0.92. Without silica, both were about twice as far off as predicting no change. Against internal photoemission, the conduction edges of insulators other than silica lay 0.5 eV too low on silicon, on average, and 0.5 eV too high on germanium. Barriers for holes were 0.7 eV too high on average, and Al₂O₃'s and HfO₂'s on silicon 0.9 to 2.3 eV too high. Nine of the alloy channels weren't compared, SiGe among them. The channel's gap, which the barrier for electrons subtracts, is unchecked, as are the density, the permittivity and the bonds.", "properties": {}}, "caveats": ["The potential feels no long-range field, and it sets where the ions near the interface end up, and so the interface's dipole. Melting eight pairs again in r²SCAN moved their mean barriers by up to 0.7 eV, and the standard errors leave that out.", "A stack has a gap if r²SCAN gives it over 0.3 eV at its one k-point. The others are averaged in, and the mean is unsound if they are the majority.", "By our own rule, a cell is partly crystallised if its cations' strongest Bragg peak is over half a perfect crystal's. Glassy ones have 0.15 to 0.4 of it, and some lie between.", "The hybrid's gaps of these glasses can miss those of real films by about 2 eV either way. Silica's is 9.9 eV against a measured 8.9 (Afanas'ev and Stesmans, 2000)."], "this_stack": {"electron_barrier_ev": 2.309, "hole_barrier_ev": 3.565, "r2scan_gap_at_one_k_point_ev": 1.041}, "mean_of_all_stacks": {"electron_barrier_ev": 2.382, "hole_barrier_ev": 3.492, "percent_with_a_gap": 100.0}, "partly_crystallised": false, "strongest_bragg_peak_of_the_cations": 0.225, "mean_atom_of_the_channel_faces": {"bonds_to_insulator_anions": 2.0, "bonds_to_insulator_cations": 0.125, "bonds_along_the_face": 0.0, "share_with_under_four_bonds": 0.062}, "largest_force_left_ev_angstrom": 0.105, "quench_ps": 13.8, "structure_from_learned_potential": {"lattice_angstrom": [[12.272, 0.0, 0.0], [0.0, 12.272, 0.0], [0.0, 0.0, 31.33]], "sites_fractional": [["Ga", 0.0132, 0.9899, 0.4792], ["Ga", 0.187, 0.2101, 0.494], ["Ga", 0.952, 0.4747, 0.4982], ["Ga", 0.2897, 0.7805, 0.5024], ["Ga", 0.4892, 0.9763, 0.5015], ["Ga", 0.7961, 0.2297, 0.4892], ["Ga", 0.5362, 0.5232, 0.4863], ["Ga", 0.8049, 0.7939, 0.4789], ["Sb", 0.1124, 0.3761, 0.4455], ["Sb", 0.3725, 0.1246, 0.4516], ["Sb", 0.1494, 0.8634, 0.4404], ["Sb", 0.3781, 0.6291, 0.4467], ["Sb", 0.6406, 0.3636, 0.4462], ["Sb", 0.8872, 0.114, 0.4317], ["Sb", 0.6276, 0.8815, 0.4439], ["Sb", 0.8897, 0.6246, 0.4386], ["Ga", 0.006, 0.2558, 0.39], ["Ga", 0.2579, 0.0057, 0.394], ["Ga", 0.0108, 0.7536, 0.3911], ["Ga", 0.2503, 0.4978, 0.3958], ["Ga", 0.498, 0.2495, 0.3969], ["Ga", 0.7446, 0.9975, 0.39], ["Ga", 0.5018, 0.7503, 0.3939], ["Ga", 0.7504, 0.4999, 0.3934], ["Sb", 0.125, 0.125, 0.3427], ["Sb", 0.375, 0.375, 0.3427], ["Sb", 0.125, 0.625, 0.3427], ["Sb", 0.375, 0.875, 0.3427], ["Sb", 0.625, 0.125, 0.3427], ["Sb", 0.875, 0.375, 0.3427], ["Sb", 0.625, 0.625, 0.3427], ["Sb", 0.875, 0.875, 0.3427], ["Ga", 0.0, 0.0, 0.2938], ["Ga", 0.25, 0.25, 0.2938], ["Ga", 0.0, 0.5, 0.2938], ["Ga", 0.25, 0.75, 0.2938], ["Ga", 0.5, 0.0, 0.2938], ["Ga", 0.75, 0.25, 0.2938], ["Ga", 0.5, 0.5, 0.2938], ["Ga", 0.75, 0.75, 0.2938], ["Sb", 0.125, 0.375, 0.2448], ["Sb", 0.375, 0.125, 0.2448], ["Sb", 0.125, 0.875, 0.2448], ["Sb", 0.375, 0.625, 0.2448], ["Sb", 0.625, 0.375, 0.2448], ["Sb", 0.875, 0.125, 0.2448], ["Sb", 0.625, 0.875, 0.2448], ["Sb", 0.875, 0.625, 0.2448], ["Ga", 0.0, 0.25, 0.1959], ["Ga", 0.25, 0.0, 0.1959], ["Ga", 0.0, 0.75, 0.1959], ["Ga", 0.25, 0.5, 0.1959], ["Ga", 0.5, 0.25, 0.1959], ["Ga", 0.75, 0.0, 0.1959], ["Ga", 0.5, 0.75, 0.1959], ["Ga", 0.75, 0.5, 0.1959], ["Sb", 0.125, 0.125, 0.1469], ["Sb", 0.375, 0.375, 0.1469], ["Sb", 0.125, 0.625, 0.1469], ["Sb", 0.375, 0.875, 0.1469], ["Sb", 0.625, 0.125, 0.1469], ["Sb", 0.875, 0.375, 0.1469], ["Sb", 0.625, 0.625, 0.1469], ["Sb", 0.875, 0.875, 0.1469], ["Ga", 0.0041, 0.996, 0.0982], ["Ga", 0.2408, 0.2621, 0.0982], ["Ga", 0.007, 0.4974, 0.0976], ["Ga", 0.2609, 0.7376, 0.0971], ["Ga", 0.5033, 0.9984, 0.0991], ["Ga", 0.749, 0.2475, 0.098], ["Ga", 0.5005, 0.5027, 0.0922], ["Ga", 0.7476, 0.7495, 0.0982], ["Sb", 0.1361, 0.3898, 0.0417], ["Sb", 0.3722, 0.1309, 0.0571], ["Sb", 0.1325, 0.8649, 0.0537], ["Sb", 0.3827, 0.6404, 0.036], ["Sb", 0.6204, 0.3597, 0.047], ["Sb", 0.8848, 0.1298, 0.0501], ["Sb", 0.6294, 0.8821, 0.0463], ["Sb", 0.8724, 0.6181, 0.0541], ["Ga", 0.9798, 0.2798, 0.0013], ["Ga", 0.2536, 0.005, 0.0099], ["Ga", 0.9947, 0.7472, 0.0072], ["Ga", 0.2785, 0.4974, 0.9824], ["Ga", 0.5109, 0.2074, 0.0004], ["Ga", 0.7479, 0.0243, 0.0007], ["Ga", 0.467, 0.8299, 0.9927], ["Ga", 0.7739, 0.4671, 0.0059], ["O", 0.7272, 0.1744, 0.7469], ["O", 0.0294, 0.9477, 0.5762], ["Hf", 0.8201, 0.3771, 0.5708], ["O", 0.3851, 0.1676, 0.8719], ["O", 0.5075, 0.9064, 0.7363], ["Hf", 0.883, 0.0445, 0.8874], ["Hf", 0.6965, 0.855, 0.6385], ["Al", 0.6802, 0.1159, 0.9269], ["O", 0.9787, 0.8244, 0.7965], ["O", 0.919, 0.1046, 0.6884], ["O", 0.5486, 0.3203, 0.8821], ["Hf", 0.8696, 0.548, 0.8595], ["Hf", 0.7458, 0.4084, 0.7067], ["Al", 0.6914, 0.072, 0.5715], ["Hf", 0.879, 0.6366, 0.646], ["O", 0.6865, 0.1382, 0.6227], ["O", 0.7957, 0.6406, 0.9076], ["Hf", 0.4229, 0.0195, 0.9202], ["O", 0.5787, 0.0754, 0.8915], ["O", 0.1777, 0.2485, 0.5541], ["Hf", 0.3935, 0.0288, 0.7292], ["O", 0.7592, 0.1604, 0.5379], ["Hf", 0.1319, 0.483, 0.6756], ["O", 0.0033, 0.2255, 0.946], ["O", 0.2631, 0.0143, 0.908], ["O", 0.993, 0.1867, 0.8676], ["Hf", 0.9914, 0.2435, 0.6569], ["Al", 0.9228, 0.8273, 0.7048], ["O", 0.7938, 0.5506, 0.6893], ["O", 0.9846, 0.4521, 0.893], ["Al", 0.3434, 0.3764, 0.8033], ["O", 0.8693, 0.3687, 0.9761], ["O", 0.8185, 0.3916, 0.7605], ["O", 0.1244, 0.339, 0.6434], ["O", 0.6584, 0.8754, 0.7895], ["O", 0.0305, 0.0003, 0.9068], ["Hf", 0.1503, 0.7559, 0.6925], ["Hf", 0.1164, 0.6464, 0.5852], ["Hf", 0.2548, 0.9589, 0.844], ["O", 0.8414, 0.3477, 0.8441], ["O", 0.4319, 0.1778, 0.9502], ["Hf", 0.7253, 0.6159, 0.5605], ["O", 0.896, 0.3301, 0.5124], ["Hf", 0.6407, 0.6574, 0.8314], ["O", 0.4242, 0.193, 0.7191], ["O", 0.7476, 0.4257, 0.9085], ["Hf", 0.324, 0.6609, 0.7536], ["O", 0.2875, 0.4008, 0.6897], ["Hf", 0.2604, 0.2555, 0.7145], ["O", 0.5387, 0.8792, 0.6208], ["Hf", 0.9738, 0.4159, 0.7785], ["O", 0.9594, 0.2455, 0.7791], ["Hf", 0.0789, 0.0589, 0.7118], ["O", 0.5151, 0.8536, 0.9367], ["Hf", 0.9001, 0.8576, 0.5692], ["O", 0.3136, 0.7908, 0.7093], ["O", 0.857, 0.8838, 0.8756], ["O", 0.9491, 0.8689, 0.97], ["O", 0.0824, 0.0683, 0.7728], ["O", 0.9097, 0.8939, 0.505], ["O", 0.8123, 0.5158, 0.6048], ["O", 0.3608, 0.711, 0.9058], ["Hf", 0.1343, 0.0697, 0.5775], ["O", 0.6688, 0.3422, 0.5843], ["O", 0.4441, 0.5958, 0.7097], ["O", 0.3752, 0.9516, 0.98], ["O", 0.9862, 0.6599, 0.9605], ["O", 0.7641, 0.9478, 0.5874], ["O", 0.2464, 0.2812, 0.777], ["O", 0.9648, 0.5629, 0.8067], ["Hf", 0.8267, 0.8631, 0.8093], ["Hf", 0.46, 0.8026, 0.6736], ["O", 0.165, 0.694, 0.7618], ["Hf", 0.5648, 0.2839, 0.6268], ["O", 0.5522, 0.7878, 0.8519], ["O", 0.3916, 0.8763, 0.5219], ["O", 0.1777, 0.1046, 0.8485], ["Hf", 0.8925, 0.3188, 0.91], ["O", 0.7789, 0.7532, 0.5346], ["Al", 0.6841, 0.3717, 0.859], ["O", 0.08, 0.1185, 0.6339], ["O", 0.3957, 0.7576, 0.7929], ["O", 0.2324, 0.603, 0.6922], ["O", 0.7072, 0.5079, 0.8388], ["O", 0.4567, 0.1687, 0.617], ["O", 0.5537, 0.0309, 0.5538], ["Hf", 0.564, 0.2427, 0.7511], ["O", 0.2823, 0.0188, 0.5851], ["O", 0.0939, 0.371, 0.8234], ["O", 0.0956, 0.2304, 0.7097], ["O", 0.4617, 0.2983, 0.7977], ["O", 0.6357, 0.1287, 0.9803], ["O", 0.5841, 0.5829, 0.5347], ["O", 0.0998, 0.0879, 0.5117], ["Hf", 0.7554, 0.1351, 0.6824], ["O", 0.6301, 0.2639, 0.6863], ["O", 0.7281, 0.7042, 0.6154], ["O", 0.987, 0.6835, 0.8732], ["O", 0.2215, 0.5095, 0.6088], ["Al", 0.6655, 0.8822, 0.7315], ["O", 0.6227, 0.7834, 0.6909], ["O", 0.0215, 0.5464, 0.6352], ["O", 0.8107, 0.506, 0.526], ["O", 0.1576, 0.7478, 0.6316], ["O", 0.5782, 0.6206, 0.778], ["Hf", 0.2077, 0.6969, 0.9034], ["O", 0.837, 0.2986, 0.6721], ["Hf", 0.4895, 0.8848, 0.8043], ["O", 0.1499, 0.8134, 0.9399], ["O", 0.8304, 0.0523, 0.8242], ["O", 0.7929, 0.7065, 0.8249], ["Hf", 0.3747, 0.5354, 0.6529], ["O", 0.3788, 0.405, 0.9593], ["O", 0.7804, 0.1915, 0.8989], ["Hf", 0.1004, 0.2026, 0.809], ["Hf", 0.0735, 0.7055, 0.8151], ["Al", 0.0757, 0.9286, 0.9528], ["Al", 0.5087, 0.5207, 0.7514], ["O", 0.1406, 0.0495, 0.9734], ["Hf", 0.5234, 0.1766, 0.8427], ["Hf", 0.4343, 0.0142, 0.6053], ["O", 0.6608, 0.2647, 0.817], ["O", 0.4828, 0.4224, 0.6375], ["Hf", 0.1142, 0.3806, 0.5817], ["O", 0.0533, 0.8964, 0.7039], ["O", 0.1804, 0.8118, 0.849], ["Hf", 0.8136, 0.2082, 0.8019], ["O", 0.244, 0.0832, 0.7079], ["O", 0.5791, 0.6206, 0.897], ["O", 0.9876, 0.6972, 0.6968], ["O", 0.781, 0.0163, 0.941], ["O", 0.8174, 0.859, 0.7408], ["O", 0.3151, 0.4003, 0.8575], ["O", 0.5923, 0.4101, 0.7388], ["Hf", 0.9094, 0.7539, 0.9199], ["O", 0.9617, 0.3124, 0.5964], ["O", 0.0515, 0.4999, 0.5451], ["O", 0.173, 0.5908, 0.8515], ["O", 0.3305, 0.9735, 0.7852], ["O", 0.4166, 0.6821, 0.6348], ["O", 0.5236, 0.0927, 0.7854], ["O", 0.6772, 0.555, 0.979], ["O", 0.8611, 0.8212, 0.6535], ["O", 0.6972, 0.9817, 0.6889], ["O", 0.4145, 0.9448, 0.8596], ["Hf", 0.3866, 0.3107, 0.909], ["Al", 0.6851, 0.5548, 0.9254], ["Hf", 0.1319, 0.141, 0.9124], ["O", 0.0445, 0.4469, 0.7253], ["Hf", 0.1565, 0.4426, 0.8791], ["O", 0.9596, 0.7103, 0.586], ["O", 0.2015, 0.5409, 0.9326], ["O", 0.4019, 0.9663, 0.6676], ["Al", 0.4974, 0.7427, 0.901], ["O", 0.2062, 0.2897, 0.9112], ["O", 0.3756, 0.5009, 0.7769], ["O", 0.2002, 0.7116, 0.5397]]}, "structure_after_r2scan": {"lattice_angstrom": [[12.272, 0.0, 0.0], [0.0, 12.272, 0.0], [0.0, 0.0, 31.33]], "sites_fractional": [["Ga", 0.0042, 0.9841, 0.4778], ["Ga", 0.1769, 0.2102, 0.4935], ["Ga", 0.9424, 0.4723, 0.4974], ["Ga", 0.2864, 0.7844, 0.5055], ["Ga", 0.4859, 0.9749, 0.4971], ["Ga", 0.792, 0.2277, 0.487], ["Ga", 0.5294, 0.5186, 0.4835], ["Ga", 0.7952, 0.7893, 0.4773], ["Sb", 0.1075, 0.3758, 0.4454], ["Sb", 0.3654, 0.1246, 0.4518], ["Sb", 0.1486, 0.863, 0.4418], ["Sb", 0.3735, 0.6316, 0.4474], ["Sb", 0.6384, 0.3612, 0.4453], ["Sb", 0.8838, 0.1111, 0.4302], ["Sb", 0.6221, 0.8778, 0.4418], ["Sb", 0.8858, 0.6238, 0.4386], ["Ga", 0.0047, 0.2541, 0.3895], ["Ga", 0.2553, 0.0041, 0.3938], ["Ga", 0.0104, 0.7515, 0.3917], ["Ga", 0.2477, 0.4969, 0.3957], ["Ga", 0.4955, 0.2477, 0.3964], ["Ga", 0.7415, 0.9952, 0.3889], ["Ga", 0.4981, 0.7464, 0.3928], ["Ga", 0.7491, 0.4991, 0.3929], ["Sb", 0.125, 0.125, 0.3427], ["Sb", 0.375, 0.375, 0.3427], ["Sb", 0.125, 0.625, 0.3427], ["Sb", 0.375, 0.875, 0.3427], ["Sb", 0.625, 0.125, 0.3427], ["Sb", 0.875, 0.375, 0.3427], ["Sb", 0.625, 0.625, 0.3427], ["Sb", 0.875, 0.875, 0.3427], ["Ga", 0.0, 0.0, 0.2938], ["Ga", 0.25, 0.25, 0.2938], ["Ga", 0.0, 0.5, 0.2938], ["Ga", 0.25, 0.75, 0.2938], ["Ga", 0.5, 0.0, 0.2938], ["Ga", 0.75, 0.25, 0.2938], ["Ga", 0.5, 0.5, 0.2938], ["Ga", 0.75, 0.75, 0.2938], ["Sb", 0.125, 0.375, 0.2448], ["Sb", 0.375, 0.125, 0.2448], ["Sb", 0.125, 0.875, 0.2448], ["Sb", 0.375, 0.625, 0.2448], ["Sb", 0.625, 0.375, 0.2448], ["Sb", 0.875, 0.125, 0.2448], ["Sb", 0.625, 0.875, 0.2448], ["Sb", 0.875, 0.625, 0.2448], ["Ga", 0.0, 0.25, 0.1959], ["Ga", 0.25, 0.0, 0.1959], ["Ga", 0.0, 0.75, 0.1959], ["Ga", 0.25, 0.5, 0.1959], ["Ga", 0.5, 0.25, 0.1959], ["Ga", 0.75, 0.0, 0.1959], ["Ga", 0.5, 0.75, 0.1959], ["Ga", 0.75, 0.5, 0.1959], ["Sb", 0.125, 0.125, 0.1469], ["Sb", 0.375, 0.375, 0.1469], ["Sb", 0.125, 0.625, 0.1469], ["Sb", 0.375, 0.875, 0.1469], ["Sb", 0.625, 0.125, 0.1469], ["Sb", 0.875, 0.375, 0.1469], ["Sb", 0.625, 0.625, 0.1469], ["Sb", 0.875, 0.875, 0.1469], ["Ga", 0.0006, 0.9996, 0.0975], ["Ga", 0.2382, 0.2658, 0.0976], ["Ga", 0.0037, 0.501, 0.0977], ["Ga", 0.2581, 0.7403, 0.0962], ["Ga", 0.5007, 0.0008, 0.0986], ["Ga", 0.7451, 0.2502, 0.0974], ["Ga", 0.4979, 0.5054, 0.0915], ["Ga", 0.7429, 0.7524, 0.0981], ["Sb", 0.1294, 0.394, 0.0405], ["Sb", 0.3655, 0.1307, 0.0565], ["Sb", 0.1247, 0.8648, 0.0525], ["Sb", 0.3784, 0.6463, 0.0335], ["Sb", 0.6152, 0.3619, 0.0455], ["Sb", 0.8799, 0.1331, 0.0484], ["Sb", 0.6245, 0.8848, 0.0439], ["Sb", 0.8632, 0.6169, 0.0547], ["Ga", 0.9707, 0.2872, 0.0003], ["Ga", 0.2435, 0.0068, 0.0093], ["Ga", 0.9774, 0.7518, 0.0084], ["Ga", 0.2653, 0.5068, 0.9807], ["Ga", 0.5024, 0.2086, 0.0001], ["Ga", 0.7434, 0.0269, 0.9987], ["Ga", 0.4605, 0.8391, 0.99], ["Ga", 0.7641, 0.4738, 0.0034], ["O", 0.7003, 0.1729, 0.7435], ["O", 0.0155, 0.9429, 0.5719], ["Hf", 0.8019, 0.3684, 0.5675], ["O", 0.3751, 0.1724, 0.8723], ["O", 0.4963, 0.9262, 0.7318], ["Hf", 0.8686, 0.0515, 0.8838], ["Hf", 0.6821, 0.8482, 0.6348], ["Al", 0.6715, 0.1237, 0.9266], ["O", 0.9612, 0.824, 0.7917], ["O", 0.8954, 0.1031, 0.6886], ["O", 0.5305, 0.3369, 0.8815], ["Hf", 0.8578, 0.5544, 0.8584], ["Hf", 0.7222, 0.4004, 0.7045], ["Al", 0.6849, 0.0679, 0.5677], ["Hf", 0.8639, 0.6269, 0.644], ["O", 0.6744, 0.1338, 0.6181], ["O", 0.7902, 0.6518, 0.906], ["Hf", 0.41, 0.0273, 0.9177], ["O", 0.5687, 0.0854, 0.8915], ["O", 0.1606, 0.2485, 0.5535], ["Hf", 0.3489, 0.99, 0.7168], ["O", 0.7547, 0.1649, 0.5375], ["Hf", 0.1116, 0.4786, 0.6785], ["O", 0.9952, 0.235, 0.9449], ["O", 0.2501, 0.0156, 0.9061], ["O", 0.9823, 0.194, 0.867], ["Hf", 0.9695, 0.2411, 0.6558], ["Al", 0.9054, 0.8211, 0.7023], ["O", 0.7779, 0.5398, 0.6873], ["O", 0.979, 0.4612, 0.8931], ["Al", 0.3271, 0.3737, 0.8], ["O", 0.8609, 0.3754, 0.9744], ["O", 0.7973, 0.378, 0.7577], ["O", 0.1029, 0.3378, 0.6442], ["O", 0.6428, 0.8762, 0.785], ["O", 0.0125, 0.0117, 0.9077], ["Hf", 0.1328, 0.7534, 0.6913], ["Hf", 0.1059, 0.6423, 0.5842], ["Hf", 0.2415, 0.9654, 0.841], ["O", 0.845, 0.3733, 0.8408], ["O", 0.4205, 0.1845, 0.95], ["Hf", 0.7132, 0.6094, 0.5582], ["O", 0.8915, 0.3266, 0.5109], ["Hf", 0.6226, 0.6636, 0.8272], ["O", 0.3936, 0.1609, 0.7172], ["O", 0.7392, 0.4361, 0.9075], ["Hf", 0.3141, 0.6617, 0.7513], ["O", 0.2672, 0.3902, 0.6898], ["Hf", 0.2386, 0.2419, 0.7123], ["O", 0.5269, 0.8603, 0.6133], ["Hf", 0.9498, 0.4154, 0.7815], ["O", 0.9431, 0.2437, 0.7795], ["Hf", 0.0481, 0.0551, 0.7135], ["O", 0.5049, 0.8651, 0.9334], ["Hf", 0.8884, 0.8503, 0.5674], ["O", 0.3015, 0.7998, 0.7058], ["O", 0.8493, 0.8904, 0.8717], ["O", 0.9334, 0.8761, 0.9722], ["O", 0.0685, 0.0663, 0.7738], ["O", 0.8985, 0.8889, 0.5028], ["O", 0.8008, 0.5083, 0.6018], ["O", 0.3463, 0.7277, 0.9031], ["Hf", 0.1141, 0.0698, 0.5745], ["O", 0.6488, 0.3389, 0.5824], ["O", 0.4279, 0.5941, 0.7053], ["O", 0.3649, 0.9574, 0.9782], ["O", 0.9632, 0.6611, 0.9626], ["O", 0.7531, 0.9424, 0.5849], ["O", 0.23, 0.2765, 0.7744], ["O", 0.9494, 0.5693, 0.8041], ["Hf", 0.8107, 0.8668, 0.8063], ["Hf", 0.444, 0.7833, 0.6641], ["O", 0.1561, 0.6995, 0.7597], ["Hf", 0.542, 0.2676, 0.6208], ["O", 0.5347, 0.7956, 0.8473], ["O", 0.3872, 0.886, 0.5273], ["O", 0.1649, 0.1099, 0.8478], ["Hf", 0.885, 0.3275, 0.9082], ["O", 0.7694, 0.7459, 0.5328], ["Al", 0.6655, 0.3853, 0.8609], ["O", 0.0483, 0.1201, 0.6288], ["O", 0.3921, 0.7648, 0.7854], ["O", 0.2158, 0.5999, 0.6918], ["O", 0.6913, 0.5176, 0.8393], ["O", 0.4441, 0.1458, 0.6071], ["O", 0.5531, 0.0242, 0.5479], ["Hf", 0.5296, 0.2221, 0.7455], ["O", 0.2594, 0.0163, 0.5809], ["O", 0.0811, 0.375, 0.8215], ["O", 0.0741, 0.2238, 0.7084], ["O", 0.4462, 0.2945, 0.7936], ["O", 0.6286, 0.1329, 0.98], ["O", 0.5722, 0.5802, 0.5321], ["O", 0.0863, 0.0892, 0.5089], ["Hf", 0.7317, 0.131, 0.6786], ["O", 0.5966, 0.2445, 0.6814], ["O", 0.7134, 0.6946, 0.614], ["O", 0.9807, 0.6868, 0.8709], ["O", 0.2081, 0.5033, 0.6082], ["Al", 0.6466, 0.8824, 0.7271], ["O", 0.6016, 0.7806, 0.6876], ["O", 0.009, 0.541, 0.6349], ["O", 0.7964, 0.499, 0.5231], ["O", 0.1444, 0.7434, 0.6309], ["O", 0.5629, 0.6083, 0.7753], ["Hf", 0.194, 0.7036, 0.8983], ["O", 0.8096, 0.292, 0.669], ["Hf", 0.4771, 0.9007, 0.8001], ["O", 0.1071, 0.8133, 0.9311], ["O", 0.814, 0.061, 0.8205], ["O", 0.7752, 0.7125, 0.822], ["Hf", 0.3519, 0.5199, 0.6495], ["O", 0.3638, 0.4131, 0.958], ["O", 0.7709, 0.2019, 0.8988], ["Hf", 0.0843, 0.2058, 0.8087], ["Hf", 0.0581, 0.7091, 0.8116], ["Al", 0.057, 0.9358, 0.9524], ["Al", 0.4913, 0.5135, 0.7469], ["O", 0.1307, 0.0517, 0.9724], ["Hf", 0.5153, 0.1874, 0.8433], ["Hf", 0.416, 0.9913, 0.5927], ["O", 0.6567, 0.2739, 0.8235], ["O", 0.4528, 0.4026, 0.6329], ["Hf", 0.0961, 0.3781, 0.5822], ["O", 0.0345, 0.8922, 0.702], ["O", 0.1674, 0.8173, 0.8445], ["Hf", 0.7892, 0.2133, 0.7951], ["O", 0.2091, 0.0692, 0.6999], ["O", 0.5698, 0.6354, 0.8952], ["O", 0.9727, 0.6918, 0.6954], ["O", 0.7713, 0.022, 0.9383], ["O", 0.7994, 0.858, 0.7369], ["O", 0.3017, 0.4, 0.8542], ["O", 0.5668, 0.3981, 0.7327], ["Hf", 0.911, 0.761, 0.9191], ["O", 0.9425, 0.3137, 0.5958], ["O", 0.0409, 0.4989, 0.5447], ["O", 0.1643, 0.5954, 0.848], ["O", 0.3132, 0.9726, 0.7808], ["O", 0.3963, 0.6643, 0.6276], ["O", 0.5259, 0.0953, 0.7906], ["O", 0.6696, 0.565, 0.9772], ["O", 0.8464, 0.8126, 0.6506], ["O", 0.6819, 0.9754, 0.6832], ["O", 0.4008, 0.9546, 0.8561], ["Hf", 0.3715, 0.3167, 0.9086], ["Al", 0.6775, 0.5705, 0.9236], ["Hf", 0.1198, 0.1465, 0.9117], ["O", 0.0219, 0.4427, 0.7267], ["Hf", 0.1452, 0.4486, 0.877], ["O", 0.949, 0.7037, 0.5843], ["O", 0.1916, 0.5508, 0.9296], ["O", 0.3781, 0.9423, 0.6546], ["Al", 0.4849, 0.7553, 0.8976], ["O", 0.1939, 0.2964, 0.9103], ["O", 0.3584, 0.4986, 0.7731], ["O", 0.194, 0.7114, 0.5405]]}, "definitions": "The barrier for holes is the channel's valence edge less the insulator's, and that for electrons is the insulator's conduction edge less the channel's. By our own rule, the glass's valence edge passes over one filled level for every 20 anions, which in oxides usually puts it 0.2 to 0.7 eV under the highest, and with nitrogen can put it further. Its conduction edge passes over up to as many empty levels that are spread over fewer than ten atoms.", "run_times": ["r²SCAN and HSE06 on the channel's crystal in our DFT code (8 atoms): 64 s on 16 vCPUs (AMD EPYC).", "melt, quench and vibrations of the glass with PET-MAD, 6 runs (116 atoms): 1,861 to 2,797 s each on 4 vCPUs (AMD EPYC).", "r²SCAN relaxation of the glass in our DFT code, 6 runs (116 atoms): 190 to 754 s each on 16 vCPUs (AMD EPYC, Intel Xeon).", "levels of the glass in our DFT code, once with HSE06 and twice with dielectric-dependent PBE0, 6 runs (116 atoms): 586 to 992 s each on 16 vCPUs (AMD EPYC, Intel Xeon).", "melt and quench of the insulator on the channel with PET-MAD, 10 runs (245 atoms): 1,078 to 1,524 s each on 16 vCPUs (AMD EPYC).", "r²SCAN relaxation of the stack in our DFT code, 10 runs (245 atoms): 314 to 802 s each on 16 vCPUs (AMD EPYC, Intel Xeon)."]}